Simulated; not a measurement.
{"formula": "Na2MnGeO4", "space_group": "Pc", "property": "effective masses", "method": {"name": "r²SCAN+U without spin–orbit coupling or phonons, as the bare bands' conductivity masses, averaged over each edge's carriers at 300 K", "program": "The DFT code and BoltzTraP2 26.3.1"}, "notes": ["A carrier's mass is the harmonic mean over directions.", "The distance to the next band is the least at one k-point, among the states within 0.1 eV of the edge.", "The moments are held in their order, which a real crystal may have lost at 300 K. Another order, even of nearly the same energy, can halve or double a heavy mass.", "Values are capped at 50 mₑ. A heavier mass is only rough, and the interpolation's noise can make it far too light.", "These masses can depend strongly on the U, and with the same U two codes differed by a quarter in one of our tests. Real carriers in such a crystal may hop as small polarons, which are left out.", "The remaining notes are on the crystal's structure and ground state.", "In our tests on oxides of divalent Mn or Ni, the gap in r²SCAN with a U was mostly too narrow, by up to 1.8 eV.", "r²SCAN+U can choose the wrong magnetic order, or give one to a crystal that really has none."], "caution": "Some of these results are doubtful; see the notes after them.", "structure": {"cell": {"a": 5.41, "b": 5.768, "c": 8.92, "beta": 127.16}, "sites": [["Na", "2a", 0, 0.1676, 0], ["Na", "2a", 0.2529, 0.3226, 0.7555], ["Mn", "2a", 0.7383, 0.32, 0.2478], ["Ge", "2a", 0.4872, 0.1813, 0.5021], ["O", "2a", 0.1435, 0.1995, 0.4823], ["O", "2a", 0.4131, 0.3004, 0.2967], ["O", "2a", 0.5941, 0.1125, 0.0217], ["O", "2a", 0.7799, 0.336, 0.7054]], "relaxed_in": "r²SCAN+U (U = 1.7 eV on Mn)", "starting_structure": "a calculated one from the Open Quantum Materials Database"}, "values": {"electron_mass_mₑ": 0.42, "electron_masses_by_direction_mₑ": {"along b": 0.41, "along a": 0.42, "normal to the ab plane": 0.43}, "electron_density_of_states_mass_mₑ": 0.41, "effective_density_of_conduction_states_at_300_K_per_cm3": 6.6e+18, "distance_to_the_next_conduction_band_of_its_spin_eV": 2.63, "hole_mass_mₑ": 27, "hole_masses_by_direction_mₑ": {"at 22° from the normal to the bc plane": 17, "at 2° from [10−1]": 29, "along b": "over 50"}, "hole_density_of_states_mass_mₑ": 18, "effective_density_of_valence_states_at_300_K_per_cm3": 1.9e+21, "distance_to_the_next_valence_band_of_its_spin_eV": 0.0}, "ground_state": {"method": "r²SCAN+U", "program": "dft", "energy_above_hull_meV_per_atom": 0, "magnetic_order": "antiferromagnetic"}, "notes_on_the_results": {"notes": ["Holes: 16.7 mₑ at 22° from the normal to the bc plane, 28.9 at 2° from [10−1] and 61 along b, with a harmonic mean of 27.0. Their density-of-states mass, with all bands and valleys, is 17.9 mₑ. At the edge's own wavevector, the next band of its spin lies 0.08 eV lower. Among the states within 0.1 eV of the edge, that vertical distance falls to zero.", "The magnetic cell is twice as large as the crystal's primitive cell. That folds the bands, so the next band can be the same one, brought from another wavevector."], "on_the_method": {"known_error": "We have no test on magnets or on bands as narrow as its holes', whose masses depend strongly on the functional and the U, and whose real carriers often hop as small polarons."}}, "run_times": {"this_property": ["r²SCAN+U single point with band energies, 6 runs (32 atoms, 96 k-points, spin-polarised): from 55 s (bands at 33 k-points) to 3.6 min (bands at 320 k-points) on 16 vCPUs (AMD EPYC), summing to 14 min.", "BoltzTraP2, band interpolation and Boltzmann transport (32 atoms, 14 bands, 385 irreducible k-points): 16 s on 4 vCPUs (AMD EPYC).", "Together these used 3.8 vCPU-hours."]}}